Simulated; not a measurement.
{"formula": "CaScHfIr2", "space_group": "I-4m2", "property": "optical response and colour of a metal", "method": {"name": "r²SCAN", "program": "dft", "known_error": "In our tests on 21 metals, its reflectance near 633 nm missed the measured one by 4 percentage points in the median, but by 19 to 28 in copper, TiN and AuAl₂, and in an earlier test by 38 in VN."}, "notes": ["The spectrum is that of independent particles, without local fields or spin–orbit coupling. The free electrons' damping isn't calculated, but taken as 0.1 eV. The transitions between bands are smeared by 0.1 eV, and their lifetimes, which would smooth peaks and dips, are left out.", "A reflectance is a flat surface's at normal incidence, and the colour is that of its mirror reflection in daylight. They and ε are means over polarisations. The film is free-standing and has that mean ε, and the sunlight is AM1.5G. The sphere is far smaller than the wavelength, and a value for a range is a mean over photon energy.", "The lowest plasmon is taken as the first energy at which ε₁ rises through zero with an ε₂ under 2, or under 5 if that zero is sharp. The strongest peak of energy loss can lie far higher. Over 8 eV ε₁ often grazes zero, so the plasmon can be many eV wide, and another zero could have counted. Its energy hasn't been tested against measurement."], "values": {"unscreened_plasma_energy_of_free_electrons_eV": 3.91, "least_unscreened_plasma_energy_over_polarisations_eV": 3.15, "polarisation_of_plasmon_and_onset": "along c", "lowest_plasmon_eV": 13.48, "interband_onset_eV": null, "reflectance_percent": {"450 nm": 44, "550 nm": 48, "633 nm": 47, "650 nm": 47}, "permittivity_at_633_nm": {"ε1": 6.0, "ε2": 18}, "interband_ε2": {"0.5 eV": 37, "0.75 eV": 28, "1 eV": 16, "1.25 eV": 15, "1.5 eV": 16, "2 eV": 18, "3 eV": 11, "5 eV": 9.8}, "colour_CIELAB": {"L*": 74, "a*": -1, "b*": 4, "C*": 4}, "sunlight_absorbed_by_an_opaque_piece_percent": 50, "daylight_through_a_10_nm_film_percent": 27, "width_of_hyperbolic_range_eV": 0.0, "absorption_of_a_small_sphere_in_water_um2_per_um3": {"400 to 700 nm": 15, "700 to 1350 nm": 7.1}, "mean_interband_ε2_from_800_to_2500_nm": 21}, "structure": {"cell": {"a": 4.374, "c": 11.342}, "sites": [["Ca", "2a", 0, 0, 0], ["Sc", "2c", 0, 0.5, 0.25], ["Hf", "2d", 0, 0.5, 0.75], ["Ir", "4e", 0, 0, 0.3865]], "relaxed_in": "r²SCAN", "starting_structure": "a calculated one from the Alexandria database"}, "ground_state": {"method": "r²SCAN", "program": "dft", "energy_above_hull_meV_per_atom": 58, "magnetic_order": "none"}, "notes_on_the_results": {"notes": ["The free electrons' plasma energy is 3.91 eV (3.1 across c and 5.1 along c). The plasmon is given for light polarised along c, where the crystal conducts best. That polarisation's ε₁ first rises through zero at 1.15 eV, but with an ε₂ of 14 that is too damped to count as a plasmon. The lowest zero that is sharp, or has little loss, is the plasmon at 13.48 eV.", "Up to 8 eV, the mean ε₂ of the transitions between bands has a local peak of 37 at 0.5 eV. For light polarised along c, the ε₂ of the transitions between bands is already over 1 at 0.3 eV, the lowest energy that is looked at, so no onset is given. A clear window, in which it stays under 1 just above the plasmon, is looked for only where the plasmon lies under 5 eV.", "At 633 nm, depending on the polarisation, it reflects 45% across c and 53% along c, a contrast of 8 points.", "The absorption of a small sphere of it in water has no strong, clear peak between 0.5 and 5 eV, but rises to 50 μm² per μm³ by 5 eV. The sphere's plasmon needs ε₁ near −3.5 and a small ε₂.", "From 4.10 eV to 5.21 eV, ε₁ is negative for one polarisation and positive for another, and that is the widest of several such stretches. But to count as hyperbolic it has to be larger in size than ε₂ in both, and no such range is 0.05 eV wide. Within that stretch it comes nearest at 4.54 eV, where ε is 2.7 + 10i across c and −3.1 + 11i along c."]}, "run_times": {"this_property": ["r²SCAN single point with independent-particle optics (5 atoms, 576 k-points, 98 bands, k·p interpolation between the k-points): 58 s on 4 vCPUs (AMD EPYC)."]}}